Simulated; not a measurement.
{"formula": "Sr2ZnO3", "space_group": "Pnma", "property": "spin–orbit splittings at the band edges", "method": {"name": "r²SCAN with spin–orbit coupling", "program": "dft", "known_error": "In our tests on 11 semiconductors with no atom heavier than tellurium, r²SCAN's split-off energies were typically 5% under the measured ones (in Carrier and Wei, arXiv:cond-mat/0403409), while its gaps are usually too narrow, and its spin splittings have had only one test against measurement (Sakano et al., arXiv:1205.3005)."}, "notes": ["The bands, and so the gap, were made self-consistent with spin–orbit coupling, with no atom moved.", "The crystal has an inversion, which with time reversal keeps every level twofold, so no band's spins are split.", "The remaining notes are on the crystal's structure and ground state.", "The gap in r²SCAN is typically 20 to 30% too narrow, by our tests."], "values": {"r²SCAN_gap_without_the_coupling_eV": 3.29, "r²SCAN_gap_with_the_coupling_eV": 3.28, "valence_top_at": "Γ", "conduction_bottom_at": "Γ", "valence_spin_splitting_meV": 0, "valence_spin_splitting_coefficient_α_eV_Å": 0, "conduction_spin_splitting_meV": 0, "conduction_spin_splitting_coefficient_α_eV_Å": 0}, "structure": {"cell": {"a": 7.223, "b": 3.485, "c": 13.917}, "sites": [["Sr", "4c", 0.0911, 0.25, 0.2175], ["Sr", "4c", 0.2197, 0.25, 0.9514], ["Zn", "4c", 0.1122, 0.25, 0.6248], ["O", "4c", 0.0195, 0.25, 0.4], ["O", "4c", 0.1656, 0.25, 0.7667], ["O", "4c", 0.3631, 0.25, 0.571]], "relaxed_in": "r²SCAN", "starting_structure": "a guess, made by putting other elements into another crystal's structure, and relaxing or resizing it with learned potentials"}, "ground_state": {"method": "r²SCAN", "program": "dft", "energy_above_hull_meV_per_atom": 6, "magnetic_order": "none"}, "notes_on_the_results": {"notes": ["Without the coupling, neither edge is a threefold level that lies clear of the other bands, so no split-off energy is given."]}, "run_times": {"this_property": ["r²SCAN+SOC single point with band energies (24 atoms, 30 k-points, with a search for the band edges): 7.7 min on 16 vCPUs (AMD EPYC)."]}}